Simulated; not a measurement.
{"formula": "Au5InBi", "space_group": "P4/mmm", "property": "relaxed structure and formation energy", "method": {"name": "r²SCAN", "program": "dft", "known_error": "On alloys and other crystals with few anions or none in our tests, it missed measured formation enthalpies by 0.05 eV per atom and volumes by 1.5% on average. Its competing phases and elements may have used any of our builds. Put on one zero, their energies agreed within 0.13 meV per atom in nine of ten, but about one magnetic run in fifty ended in another state."}, "notes": ["A learned potential took the relaxation's first steps, and DFT finished it. No distortion of lower symmetry was looked for, except any that an order of spins or orbitals brings, so the crystal may be unstable against one.", "The values with spin–orbit coupling rest on a further run, with no atom moved. All the others leave it out. In our tests on four compounds of Pb, formation energies lay 0.12 eV per atom below measured enthalpies on average without the coupling, and 0.03 below with it.", "The hull is built from a list of measured and predicted phases of these elements, in the same method. Most of those were relaxed by a learned potential and then loosely by DFT, which in a few left the potential's cell as it was.", "In our tests the cohesive energies of 22 transition metals missed by 0.4 eV per atom on average, and a compound carries its elements' errors in proportion.", "Without spin–orbit coupling, which lowers free atoms of Tl, Pb, Bi and Po, the cohesive energy is too high.", "The states at the Fermi level are averaged over about 0.1 eV.", "A label such as Au1 counts that element's sites, in the structure's order.", "The formation energy is relative to fcc Au, tetragonal In and rhombohedral Bi.", "Our list of phases has no other structure of this formula, so none was compared."], "structure": {"cell": {"a": 4.126, "c": 8.641}, "sites": [["Au", "1a", 0, 0, 0], ["Au", "4i", 0, 0.5, 0.2464], ["In", "1c", 0.5, 0.5, 0], ["Bi", "1b", 0, 0, 0.5]], "relaxed_in": "r²SCAN", "before_relaxation": {"source": "a calculated one from the Alexandria database", "space_group": "P4/mmm", "cell": {"a": 4.083, "c": 9.093}, "sites": [["Au", "1a", 0, 0, 0], ["Au", "4i", 0, 0.5, 0.2499], ["In", "1c", 0.5, 0.5, 0], ["Bi", "1b", 0, 0, 0.5]]}}, "values": {"formation_energy_eV_per_atom": -0.018, "energy_above_hull_meV_per_atom": 70, "cohesive_energy_eV_per_atom": 3.13, "band_gap_eV": 0.0, "states_at_fermi_level_per_eV_per_atom": 0.33, "unenhanced_sommerfeld_coefficient_mJ_per_K2_per_mol_of_atoms": 0.78, "density_g_per_cm3": 14.77, "volume_Å3_per_atom": 21.01, "magnetic_order": "none", "formation_energy_with_spin_orbit_eV_per_atom": 0.007, "band_gap_with_spin_orbit_eV": 0.0, "states_at_fermi_level_with_spin_orbit_per_eV_per_atom": 0.36, "dimensions_of_bonding": 3, "is_polar": false, "nearest_neighbours_Å": {"Au–Au": 2.92, "Au–In": 2.92, "Au–Bi": 3.01}, "neighbours": {"Au1": "4 In at 2.92 Å and 8 Au at 2.96 Å [cuboctahedron]", "Au2": "6 Au (4 at 2.92 and 2 at 2.96 Å), 2 In at 2.96 Å and 2 Bi at 3.01 Å", "In": "12 Au (4 at 2.92 and 8 at 2.96 Å) [cuboctahedron]", "Bi": "8 Au at 3.01 Å"}, "lowest_mixture_of_other_formulas": [{"formula": "Au2InBi", "space_group": "Pmmn", "share_of_atoms": 0.571, "formation_energy_eV_per_atom": -0.155, "structure_is_by_analogy": true}, {"formula": "Au", "share_of_atoms": 0.429}], "energy_above_that_mixture_meV_per_atom": 70}, "notes_on_the_results": {"notes": ["No lower state came from starting with parallel or opposed spins."]}, "run_times": {"relaxation_and_ground_state": ["The learned potential PET-MAD, first guess at the structure, which DFT may not use (7 atoms): 19 s on 4 vCPUs (AMD EPYC).", "r²SCAN single point, 10 runs: from 6 s (7 atoms, 256 k-points, light settings) to 55 s (14 atoms, 128 k-points, spin-polarised, light settings) on 4 vCPUs (Intel Xeon), summing to 3.5 min.", "r²SCAN single point (14 atoms, 128 k-points, spin-polarised, light settings): 17 s on 16 vCPUs (Intel Xeon).", "r²SCAN relaxation (7 atoms, 294 k-points, 4 steps): 20 s on 4 vCPUs (Intel Xeon).", "r²SCAN relaxation (7 atoms, 576 k-points, 7 steps): 14 s on 16 vCPUs (Intel Xeon).", "r²SCAN single point with band energies (7 atoms, 294 k-points, bands at 160 k-points): 13 s on 4 vCPUs (Intel Xeon).", "r²SCAN single point with density of states (7 atoms, 128 k-points, 1,024-point k-mesh for the density of states): 20 s on 4 vCPUs (Intel Xeon).", "r²SCAN+SOC single point with density of states (7 atoms, 128 k-points, 1,024-point k-mesh for the density of states): 21 s on 16 vCPUs (Intel Xeon).", "Together these used 33 vCPU-minutes."]}}